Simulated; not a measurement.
{"property": "formation energy and charge levels of a defect in a 2D semiconductor or insulator", "host": "monolayer MoSe₂ (2H)", "formula": "MoSe2", "defect": "Te on a site of Se", "symbol": "Te_Se", "series": ["Atoms on a site of Se, in monolayer MoSe₂, with what is put in changing", "Monolayers with Te on the site of an anion, with the host changing"], "method": "Plane-wave PAW DFT in our DFT code, on a free-standing monolayer that repeats only in its plane, with no symmetry and no vibrations. r²SCAN+rVV10 made 58 rough relaxations in a cell of 48 sites at one k-point, from different sites, remade bonds, random moves and net spins, and from the lowest neutral shapes among 120 relaxations in the learned potential PET-MAD and in another. r²SCAN+rVV10 relaxed the lowest few at each charge in the main cell of 108 sites at Γ, and HSE06, which has no dispersion here, relaxed the lowest few of those, and each charge's shape at the next. r²SCAN+rVV10 also tried HSE06's lowest. rev-vdW-DF2 relaxed only r²SCAN+rVV10's lowest, or failing that HSE06's. Each of these three functionals has its own lattice, which is held. Forces were brought under 0.025 eV/Å. The charges from −2 to +2 were tried. The screened hybrid is a single point on HSE06's structure. It is r²SCAN with a share of exact exchange that follows the sheet's calculated screening, from 6% at short range to 100% at long range. Spin–orbit coupling is only in the values that name it, which are single points with any moment along the normal. Each listed charge's lowest state in the main cell was tested by our DFT code's search for lower electronic states. A charged cell is corrected to a lone defect by our own form of the dielectric-slab correction (after Komsa and others, Phys. Rev. X 4, 031044), with r²SCAN+rVV10's static polarisabilities and the far atoms' potentials.", "lab_check_and_known_error": "This kind missed its lab check for levels, sites and ionisation energies, and passed it for the type of doping. The levels were measured by tunnelling in Mo and W dichalcogenides on substrates, while these sheets are free, and are themselves uncertain by 0.1 to 0.35 eV. With spin–orbit shifts added, HSE06's one-electron levels missed 21 measured depths by 0.30 eV on average (14% of the gap, against a mark of 10%), mostly by being shallower, and ordered 87% of clearly different pairs rightly. Its charge transition levels missed 12 by 0.29 eV (15%), the screened hybrid's by 0.27 (14%), and both ordered only 55% rightly. HSE06 had the measured type of doping in 24 of 26 cases, and the site, shape or spin in 10 of 14, some of them measured on thicker crystals, and two hosts' ionisation energies missed by 3% on average. Before doubtful measurements were set aside those were 25 of 29, 10 of 15 and, for three hosts, 6%. No formation energy was checked against a measurement. In r²SCAN+rVV10, and mostly in Mo and W dichalcogenides, a cell about twice as large moved formation energies and levels by 0.02 eV on average (under 1% of the mean energy or gap), though a shallow carrier's can move by 0.2. In that functional VASP repeated 49 formation energies to 0.02 eV on average (0.7% of their mean size), and 99 levels to under 0.01 eV (0.3% of the gap). In 59 cases from across this kind, a search with three times the starts found an HSE06 state that was over 0.1 eV lower (4% of a typical gap) at 10 of 195 charges, by up to 0.85 eV, though at none in a Mo or W dichalcogenide.", "definitions": "A defect counts as named while its guests stay near their sites and no other atom leaves its own by most of a bond. Other defects of the same atoms, such as swaps, weren't searched in full. Charge transition levels are thermodynamic, between the lowest shapes and spins found at each charge, and include the weakly screened energy of charging a sheet in vacuum. Of the band gaps, only the screened hybrid's and G₀W₀'s have that energy too, so a level just beyond another method's edge (a negative depth) can be inside a free sheet's gap. The screened hybrid's depths can be a few tenths of an eV too large, as its gap is mostly wider than G₀W₀'s and lacks spin–orbit coupling. A substrate or a dielectric would narrow the gap, and make donors and acceptors shallower. A carrier spreads over the cell if its mean weight on the outer half of the atoms is over 60% of that on all. A charge that is only such a carrier isn't counted, and a method that doesn't hold a charge has no value for its levels. A defect that is positive at mid-gap acts as a donor, and one that is negative as an acceptor, while a neutral one may still be a deep trap. There two charges are given where a level lies within 0.1 eV, and a neutral defect's spread carrier counts as given up. The screening length is 2π times the in-plane polarisability. One-electron levels are Kohn–Sham eigenvalues above that method's valence band, aligned by the far atoms with no charge correction. They're among the ten bands on either side of the last filled one, less those that spread over the cell. Without spin or spin–orbit coupling each holds two electrons. HSE06's solid reservoirs have r²SCAN+rVV10's cells, which are scaled to its own minimum unless they hold layers, chains or molecules. In a limit that is rich in one of the host's elements, the monolayer sets the other's, and no further compound is considered. A method in which the monolayer is unstable against its elements has no such limits. Heights count from the bent sheet, and nearest atoms are in Å from the defect's middle, with z along the normal. Moments are Hirshfeld's. A small v is a vacancy.", "notes": ["At the charge +2, r²SCAN+rVV10 didn't hold a further hole at the defect.", "At the charge +1, HSE06 didn't hold a further hole at the defect.", "At the charge -1, HSE06 didn't hold a further electron at the defect.", "At the charge -2, r²SCAN+rVV10 didn't hold a further electron at the defect."], "host_values": {"lattice_constants_Å": {"HSE06": [3.281], "r²SCAN+rVV10": [3.304], "rev-vdW-DF2": [3.304]}, "bonds_in_HSE06_Å": {"Mo–Se": [2.51]}, "band_gap_eV": {"HSE06": 1.98, "screened hybrid": 2.44, "r²SCAN+rVV10": 1.57, "rev-vdW-DF2": 1.49, "r²SCAN+rVV10 with spin–orbit coupling": 1.46, "G₀W₀ from r²SCAN, on HSE06's structure": 2.18}, "valence_band_from_the_vacuum_eV": {"HSE06": -5.72, "screened hybrid": -5.99, "r²SCAN+rVV10": -5.58, "rev-vdW-DF2": -5.53, "r²SCAN+rVV10 with spin–orbit coupling": -5.48}, "static_screening_length_in_r²SCAN+rVV10_Å": 49.5, "carriers_trapped_by_the_perfect_sheet": {"about": "In the same cells and methods, the sheet with no defect was searched for a pair of holes or of electrons that traps itself, from joined atoms and broken bonds, and in HSE06 for a single carrier, from a few distortions. A positive depth means that they are lower trapped than in the band, and a negative one that the state is metastable. No barrier to trapping was calculated, and none of this was checked against a measurement.", "states": [{"carriers": "an electron", "structure_in_HSE06": "No bond is made or broken. The largest moment is 0.53 μB, on Mo.", "transition": "(0/-1)", "below_the_conduction_band_eV": {"HSE06": -0.29, "screened hybrid": -0.07}}]}, "formation_energy_eV_per_formula_unit": {"HSE06": -2.31, "r²SCAN+rVV10": -2.05, "rev-vdW-DF2": -1.85}}, "formation_energy_when_neutral_eV": {"from solid Te (P3_121) and solid Se (P3_121)": {"HSE06": 0.71, "r²SCAN+rVV10": 0.75, "rev-vdW-DF2": 0.7}, "on the two limits": "They are lower bounds, since a guest's own compounds with the host's elements may form first, which can raise them by several eV.", "Mo-rich, with Te from solid Te (P3_121)": {"HSE06": -0.44, "r²SCAN+rVV10": -0.28, "rev-vdW-DF2": -0.22}, "Se-rich, with Te from solid Te (P3_121)": {"HSE06": 0.71, "r²SCAN+rVV10": 0.75, "rev-vdW-DF2": 0.7}}, "charge_with_the_Fermi_level_at_mid_gap": {"HSE06": "0", "screened hybrid": "0", "r²SCAN+rVV10": "0", "rev-vdW-DF2": "0"}, "charges_stable_within_the_gap": {"HSE06": [0], "screened hybrid": [0]}, "charge_transition_levels": [], "agreement_of_the_methods": "HSE06, r²SCAN+rVV10 and rev-vdW-DF2 agree on the sign of the formation energy from the elements, and span 0.05 eV, or 7% of the largest. HSE06, screened hybrid, r²SCAN+rVV10 and rev-vdW-DF2 agree on its charge at mid-gap.", "states": [{"charge": 0, "method": "HSE06", "net_spin_μB": 0, "structure": "One Te lies 0.25 Å outwards from a site of Se, with 3 Mo at 2.69 Å.", "Bader_charges_e": ["Te -0.19"], "one_electron_levels_in_the_gap_eV": {"HSE06": [], "r²SCAN+rVV10 with spin–orbit coupling": []}, "nearest_atoms": ["Te 0.00 0.00 1.93", "Mo 0.00 -1.93 0.05", "Mo -1.67 0.96 0.05", "Mo 1.67 0.96 0.05", "Se 0.00 0.00 -1.55", "Se -1.66 2.88 1.68", "Se 1.66 -2.87 1.68", "Se 1.66 2.88 1.68", "Se -3.32 0.00 1.68", "Se -1.66 -2.87 1.68", "Se 3.32 0.00 1.68"]}], "run_times": ["r²SCAN+rVV10 single point in our DFT code (48 atoms): 16 s on 4 vCPUs (AMD EPYC).", "r²SCAN+rVV10 rough relaxations of the search, up to eight in turn, in our DFT code, 14 runs (48 atoms): 25 to 1,320 s each on 4 vCPUs (AMD EPYC, Intel Xeon).", "relaxations with a learned potential, and not DFT (48 atoms): 12 s on one shared H100.", "relaxations with the learned potential PET-MAD, and not DFT (48 atoms): 52 s on 16 vCPUs (Intel Xeon).", "r²SCAN+rVV10 single point in our DFT code, 3 runs (108 atoms): 37 to 39 s each on 16 vCPUs (AMD EPYC).", "r²SCAN+rVV10 relaxation in our DFT code, 6 runs (108 atoms): 46 to 308 s each on 16 vCPUs (AMD EPYC, Intel Xeon).", "HSE06 single point in our DFT code (108 atoms): 18 s on one H200.", "HSE06 relaxation in our DFT code (108 atoms): 16 s on one H200.", "HSE06 relaxation in our DFT code, 2 runs (108 atoms): 28 to 29 s each on one H100.", "HSE06 search for a lower electronic state in our DFT code (108 atoms): 54 s on one H200.", "r²SCAN+rVV10 search for a lower electronic state in our DFT code (108 atoms): 323 s on 16 vCPUs (AMD EPYC).", "screened hybrid single point in our DFT code (108 atoms): 23 s on one H200.", "screened hybrid single point with a search for a lower electronic state in our DFT code (108 atoms): 40 s on one H200.", "rev-vdW-DF2 single point in our DFT code (108 atoms): 30 s on 16 vCPUs (AMD EPYC).", "rev-vdW-DF2 relaxation with a search for a lower electronic state in our DFT code (108 atoms): 48 s on 16 vCPUs (AMD EPYC).", "r²SCAN+rVV10 spin–orbit single point in our DFT code (108 atoms): 14 s on one H200.", "r²SCAN+rVV10 spin–orbit single point with a search for a lower electronic state in our DFT code (108 atoms): 20 s on one H100."]}